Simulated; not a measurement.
{"formula": "Li3DyY2S6", "space_group": "C2/m", "property": "refractive index and optical absorption", "method": {"name": "r²SCAN by independent particles, moved to HSE06's gap, without excitons, local fields, phonons or spin–orbit coupling", "program": "our DFT code", "known_error": "We have no test with 4f electrons held in the core, and in our tests on 54 other crystals with direct gaps over 1.2 eV, it missed the refractive index measured below the gap by 3% on average."}, "notes": ["The 4f electrons of Dy are held in the core, so every transition from or to them is missing, and the real crystal can absorb light below these onsets.", "The onsets share the error of HSE06's gap. In our tests on six semiconductors with 4f electrons in the core, HSE06's gap was narrower than the measured one, mostly an edge of absorption, by 0.35 eV on average and by up to 0.6.", "Coordinates of k are in the reciprocal axes of the conventional cell.", "The remaining notes are on the crystal's structure and ground state.", "Dy is calculated as trivalent, with its 4f electrons held in the core, so their moment and levels are left out. Its PAW file is pslibrary's, regenerated with an added f projector that was set by agreement with VASP.", "The gap in r²SCAN is usually too narrow, but the 4f levels that are left out, above all Pr's and Tb's, can really lie inside a wide gap, and make the real one narrower still."], "values": {"refractive_index_at_long_wavelengths": 2.31, "electronic_permittivity": 5.35, "refractive_index_at_589_nm": 2.43, "refractive_index_at_589_nm_by_polarisation": {"perpendicular to the ab plane": 2.35, "along a": 2.46, "along b": 2.46}, "birefringence_at_long_wavelengths": 0.089, "birefringence_at_589_nm": 0.108, "abbe_number": 15, "onset_of_direct_absorption_at_1_per_μm_eV": 3.91, "onset_above_band_gap_eV": 1.03, "onset_of_direct_absorption_at_10_per_μm_eV": 3.96, "direct_absorption_at_589_nm_per_μm": 0, "efficiency_of_an_ideal_solar_cell_0.5_μm_thick_by_direct_absorption_percent": 0.1}, "structure": {"cell": {"a": 6.767, "b": 11.722, "c": 6.573, "beta": 110.07}, "sites": [["Li", "2a", 0, 0, 0], ["Li", "4g", 0, 0.3334, 0], ["Dy", "2d", 0, 0.5, 0.5], ["Y", "4h", 0, 0.1667, 0.5], ["S", "4i", 0.2502, 0, 0.7496], ["S", "8j", 0.2503, 0.1665, 0.2504]], "relaxed_in": "r²SCAN", "starting_structure": "a calculated one from the Alexandria database"}, "ground_state": {"method": "r²SCAN", "program": "our DFT code", "energy_above_hull_meV_per_atom": 0, "magnetic_order_without_4f_moments": "none"}, "notes_on_the_results": {"notes": ["Every transition is moved up by 0.56 eV, which makes the least direct gap 3.40 eV, as in HSE06. The band gap in HSE06 is 2.88 eV, and without phonons nothing is absorbed between the two.", "The transition across r²SCAN's least direct gap, at a point near k = (0.47, 0.52, −0.48), is forbidden or nearly so: its Kane energy 2|p|²/m is under 0.01 eV. The first transition at that point whose mean Kane energy is 1 eV or more lies 0.54 eV higher.", "Direct absorption that is under 1 per μm, but can still matter in a thick piece, begins at the least direct gap of 3.40 eV.", "The polarisations' onsets lie close together: their spread, from where one reaches 1 per μm to where all do, is 0.02 eV.", "Up to 10 eV, the mean ε₂, smoothed by 0.1 eV, has peaks of 9.7 at 4.6 eV and 10 at 7.0 eV.", "Sunlight (AM1.5G) offers 2.5 mA/cm² above the band gap of 2.88 eV, of which a film 500 nm thick on a mirror, with no reflection at its front, absorbs 0.0 by direct transitions. With only the radiative loss of a perfect absorber with that gap, a film's efficiency would be 0.1%. With so indirect a gap a real film also absorbs with a phonon's help, as silicon does, and could be far more efficient."]}, "run_times": {"this_property": ["Our DFT code, HSE06 single point with band energies (12 atoms, 36 k-points, bands at 4 k-points): 66 s on 16 vCPUs (Intel Xeon).", "Our DFT code, r²SCAN single point with independent-particle optics (12 atoms, 80 k-points, 102 bands, k·p interpolation between the k-points): 2.1 min on 4 vCPUs (Intel Xeon).", "Our DFT code, r²SCAN single point with independent-particle optics (12 atoms, 80 k-points, 1 k-point for the optics, 38 empty bands): 24 s on 4 vCPUs (Intel Xeon).", "Together these used 28 vCPU-minutes."]}}